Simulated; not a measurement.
{"formula": "Ba2B10O17", "space_group": "P-1", "property": "relaxed structure and ground state", "method": {"name": "PBE", "program": "VASP 6.6.1", "in_general": "The crystal is relaxed with density functional theory in VASP, a plane-wave PAW code, using PBE, a GGA functional, with spin. DFT starts from a learned potential's guess (PET-MAD or PET-OMat) where that lies near the starting structure, and from the starting structure too where the guess goes far. A few collinear magnetic orders are tried wherever a moment survives, and the relaxation keeps the starting symmetry unless such an order lowers it. All this is at 0 K, for perfectly ordered crystals, without zero-point energy, spin–orbit coupling, a Hubbard U or long-range dispersion forces. VASP gives the energies, forces and stresses, and our own optimiser moves the atoms and the cell, with the stress corrected for the finite cutoff."}, "structure": {"cell": {"a": 6.805, "b": 10.161, "c": 10.292, "alpha": 75.15, "beta": 82.49, "gamma": 72.1}, "sites": [["Ba", "2i", 0.2341, 0.4819, 0.2117], ["Ba", "2i", 0.243, 0.0242, 0.2804], ["B", "2i", 0.0127, 0.7681, 0.476], ["B", "2i", 0.1334, 0.2474, 0.9796], ["B", "2i", 0.2239, 0.7121, 0.8841], ["B", "2i", 0.234, 0.5035, 0.5331], ["B", "2i", 0.2482, 0.1069, 0.6962], ["B", "2i", 0.2842, 0.9892, 0.9509], ["B", "2i", 0.2723, 0.7952, 0.6294], ["B", "2i", 0.2982, 0.3892, 0.7855], ["B", "2i", 0.3563, 0.245, 0.4773], ["B", "2i", 0.5163, 0.7274, 0.0058], ["O", "2i", 0.0521, 0.1343, 0.6589], ["O", "2i", 0.0833, 0.6795, 0.9846], ["O", "2i", 0.1547, 0.0933, 0.0096], ["O", "2i", 0.1222, 0.6256, 0.4513], ["O", "2i", 0.1588, 0.3126, 0.8335], ["O", "2i", 0.1585, 0.7736, 0.7539], ["O", "2i", 0.169, 0.231, 0.4296], ["O", "2i", 0.1634, 0.8286, 0.5166], ["O", "2i", 0.2525, 0.4947, 0.6679], ["O", "2i", 0.2787, 0.2704, 0.0576], ["O", "2i", 0.3244, 0.0084, 0.813], ["O", "2i", 0.3818, 0.8638, 0.0344], ["O", "2i", 0.3359, 0.3958, 0.4708], ["O", "2i", 0.3988, 0.1566, 0.6138], ["O", "2i", 0.4264, 0.6749, 0.9132], ["O", "2i", 0.4736, 0.7956, 0.624], ["O", "2i", 0.4611, 0.3765, 0.8572]], "relaxed_in": "PBE", "starting_structure": "a measured one from the Crystallography Open Database", "before_relaxation": {"space_group": "P-1", "cell": {"a": 6.713, "b": 9.87, "c": 10, "alpha": 76.86, "beta": 83.2, "gamma": 73.33}, "sites": [["Ba", "2i", 0.2269, 0.4766, 0.2026], ["Ba", "2i", 0.2517, 0.0198, 0.2783], ["B", "2i", 0.0182, 0.7677, 0.4733], ["B", "2i", 0.1418, 0.2532, 0.9828], ["B", "2i", 0.2059, 0.7041, 0.8825], ["B", "2i", 0.2378, 0.5043, 0.5288], ["B", "2i", 0.2439, 0.1106, 0.6989], ["B", "2i", 0.2587, 0.995, 0.9553], ["B", "2i", 0.2772, 0.8027, 0.6299], ["B", "2i", 0.3035, 0.3872, 0.7813], ["B", "2i", 0.3543, 0.2433, 0.4757], ["B", "2i", 0.487, 0.7331, 0.0173], ["O", "2i", 0.0475, 0.135, 0.6623], ["O", "2i", 0.0517, 0.6559, 0.9628], ["O", "2i", 0.123, 0.1037, 0.0101], ["O", "2i", 0.1233, 0.6236, 0.4456], ["O", "2i", 0.1565, 0.3162, 0.8349], ["O", "2i", 0.157, 0.7825, 0.7529], ["O", "2i", 0.1627, 0.2303, 0.429], ["O", "2i", 0.1735, 0.8308, 0.5133], ["O", "2i", 0.248, 0.4976, 0.6664], ["O", "2i", 0.3154, 0.2558, 0.0539], ["O", "2i", 0.3202, 0.0135, 0.8183], ["O", "2i", 0.3457, 0.8702, 0.0435], ["O", "2i", 0.3471, 0.3961, 0.4653], ["O", "2i", 0.3942, 0.1611, 0.6153], ["O", "2i", 0.3974, 0.6653, 0.9311], ["O", "2i", 0.4782, 0.8061, 0.6269], ["O", "2i", 0.4793, 0.3664, 0.8446]]}}, "values": {"volume_Å3_per_atom": 11.27, "density_g_per_cm3": 3.33, "formation_energy_eV_per_atom": -2.574, "band_gap_eV": 5.69, "least_direct_gap_eV": 5.72, "magnetic_order": "none"}, "measured": ["Measured at an unlisted temperature: a = 6.713 Å, b = 9.870 Å, c = 10.000 Å, α = 76.86°, β = 83.20° and γ = 73.33° (Liu et al., Dalton Transactions, 2014; COD 7031260). The relaxed volume is 5.9% larger. In the measured cell, the relaxed fractional coordinates put the farthest atom 0.46 Å from its measured place."], "notes_on_the_results": {"notes": ["Relaxed Ba₂B₁₀O₁₇: space group P-1, 58 atoms in the primitive cell, 11.27 Å³ per atom, 3.33 g/cm³", "Neighbours: Ba1 has 10 O at 2.70 to 3.34 Å [1 more O at 3.53 Å]. Ba2 has 9 O at 2.72 to 3.24 Å [2 more O at 3.41 to 3.43 Å]. B1, B2, B9 and B10 have 4 O at 1.46 to 1.52 Å. B3, B4, B5, B6, B7 and B8 have 3 O at 1.36 to 1.41 Å. O1, O2, O3, O5, O6, O8, O11, O13, O14, O15 and O17 have 2 B at 1.36 to 1.52 Å (117 to 142° apart) and 1 Ba at 2.70 to 2.92 Å. O4, O9, O12 and O16 have 2 B at 1.36 to 1.49 Å (129 to 138° apart) and 1 Ba at 3.08 to 3.34 Å. O7 and O10 have 2 B at 1.46 to 1.48 Å (118° apart) and 2 Ba at 2.80 to 3.04 Å. The shortest Ba–B distance is 3.15 Å.", "DFT ends in this structure from a learned potential's guess, which lay near the starting structure.", "Formation energy: −2.574 eV per atom, from bcc Ba (space group Im-3m), α-rhombohedral B (space group R-3m) and O₂ molecules.", "Magnetism: no moments survive from a start with parallel spins.", "Band gap (PBE): 5.69 eV, indirect, from the zone-boundary point k = (0.5, 0, 0) to Γ. The least direct gap is 5.72 eV, at Γ. Here k is in the reciprocal axes of the conventional cell."]}, "run_times": {"this_calculation": ["The learned potential PET-MAD, first guess at the structure, which DFT may not use (58 atoms): 33 s on 4 vCPUs (AMD EPYC).", "VASP, PBE single point, 2 runs (58 atoms): 5.1 min (12 k-points, spin-polarised, light settings) and 10 min (40 k-points) on 32 vCPUs (AMD EPYC).", "The learned potential PET-OMat, finite-difference Hessian to precondition DFT's relaxation (58 atoms): 25 s on 4 vCPUs (Intel Xeon).", "VASP, PBE relaxation (58 atoms, 12 k-points, 12 steps): 37 min on 32 vCPUs (Intel Xeon).", "VASP, PBE single point with band energies (58 atoms, 18 k-points, bands at 106 k-points): 20 min on 32 vCPUs (Intel Xeon).", "Together these used 39 vCPU-hours."]}}